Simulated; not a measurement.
{"material": "amorphous SiO₂/largely crystalline HfO₂ with an oxide layer of 75% Lu and 25% Sn", "family": "dipole layers between amorphous silica and largely crystalline hafnia", "design": {"dopant": "Sn", "codopant": "Lu", "share": 75}, "added_cations_1e14_per_cm2": {"Lu": 5.44, "Sn": 1.81}, "method": "Learned potentials made this structure. NEP89 quenched the two films, and PET-MAD relaxed them, and then, with every mass set to 25 u, melted the middle of the stack at 5000 K, held it at 3200 K for 4.5 ps, cooled it to 1400 K in 9 ps and then to 100 K, and relaxed it. r²SCAN at 500 eV (PAW, Γ point, dipole correction) then relaxed it for up to 12 steps, towards 0.12 eV/Å. Atoms tagged 0 stayed where the potentials put them, and those tagged 2 moved as one body. The undoped stacks' and crystalline oxides' values were calculated beforehand in the DFT code, with the same PAW files. A threshold shift is the vacuum step of a blank, which is the same stack with a layer of HfO₂, less this stack's.", "check_against_measurements": "This method missed its check: for six elements, differences between mean shifts were 0.32 V off, where 0.25 was allowed and predicting no change gives 0.44. That supports a large change's direction, and not its size. The other quantities are unchecked. No measured shift was compared for Lu. No measured shift was compared for Sn.", "limits": "There is no silicon channel, gate metal or fixed charge, and the layer was put at the interface by hand. The potentials have no explicit long-range electrostatics. PET-MAD's energies favour large dipoles more than r²SCAN's do, so it probably exaggerates differences between layers. The slab's free faces can set its gap. The melt's height is fixed by an assumed volume for each oxide, which the added thickness mostly repeats.", "note": "This is one small glass. Its step scatters from glass to glass by 0.6 to 1.2 V, depending on the layer, so only the mean of many is a prediction. A state's shares are as the DFT code divides it among the atoms, and another division would give other shares.", "zero_of_the_shifts": "The blank only adds HfO₂ to HfO₂, which should shift nothing, yet its vacuum step lies 0.26 ± 0.05 V from that of the stack with no layer, for an unknown cause. So the zero of these shifts is unsure by about that much, and those from the blank were mostly more negative than the measured ones.", "threshold_shift_of_all_cells_V": {"mean": -0.332, "standard_error": 0.072, "cells": 120, "mean_from_the_stack_with_no_layer": -0.061}, "r2SCAN": {"vacuum_step_hafnia_less_silica_eV": -1.61, "slab_gap_eV": 3.771, "highest_filled_state_shares": {"O": 0.93, "Si": 0.01, "Hf": 0.03, "Lu": 0.03, "Sn": 0.0}, "lowest_empty_state_shares": {"O": 0.47, "Si": 0.01, "Hf": 0.43, "Lu": 0.01, "Sn": 0.07}, "threshold_shift_V": -0.334, "largest_force_left_eV_per_angstrom": 0.07, "dopants": {"Lu": {"effective_coordination_number": 5.19, "oxygen_bond_angstrom": 2.197, "share_of_its_oxygens_on_Si": 0.69, "share_of_its_oxygens_on_Hf": 0.41}, "Sn": {"effective_coordination_number": 5.78, "oxygen_bond_angstrom": 2.058, "share_of_its_oxygens_on_Si": 0.42, "share_of_its_oxygens_on_Hf": 0.67}}, "Si_O_Si_bridges": 37, "oxygens_on_one_Si": 22, "O_O_bonds": 0}, "structure_from_the_learned_potentials": {"cell_angstrom": [10.5, 10.5, 29.0], "elements": "O O O O O Si Si O Si Si Si Si O O O O O O Si O O O Si O Si Si O Si Si O O O O O O Si O O O O Si O O O O Si Si Si O O O Si Si Si O O O O O O O Si O O O Si O O Si Si O O Hf Hf O Hf Hf O Hf O O O O O Hf O O O O Hf O O Hf Hf Hf Hf Hf O Hf O O Hf Hf O O O O O O O O Hf O O Hf O Hf O O O O O Hf O O Hf O O O O O Hf O O O O Hf O Hf O O O Hf O O O Lu Lu O Lu O O Sn Lu O Lu O O Sn O O O O Lu O", "tags": "111000101010110100111100010011000101110011101011010100111101110001110000212121122211121111122121111122212111222222222221211111122122211121121222111111111111111111111", "positions_angstrom": [[7.774, 0.008, 10.51], [1.3, 7.836, 9.674], [5.702, 6.97, 12.518], [3.056, 2.138, 5.311], [9.836, 2.84, 7.604], [6.588, 8.017, 8.56], [8.586, 6.365, 14.959], [6.633, 6.939, 7.356], [2.849, 8.232, 9.398], [5.746, 5.693, 6.868], [4.407, 3.302, 10.962], [9.728, 3.36, 6.049], [10.021, 9.455, 10.21], [3.044, 2.699, 10.286], [7.892, 8.933, 8.406], [1.56, 5.589, 11.111], [4.562, 0.267, 6.478], [6.863, 2.815, 7.544], [5.759, 6.057, 11.141], [3.331, 0.279, 13.541], [4.236, 3.045, 12.538], [6.341, 7.32, 10.04], [1.737, 2.535, 6.144], [1.404, 1.349, 7.221], [3.181, 6.99, 6.724], [0.699, 6.378, 9.983], [0.522, 5.616, 8.553], [4.098, 9.515, 7.345], [0.384, 10.013, 11.535], [2.442, 10.082, 15.916], [2.936, 9.624, 8.496], [5.341, 8.984, 8.234], [10.031, 4.957, 6.174], [1.69, 0.475, 11.227], [1.696, 6.51, 6.323], [1.627, 2.089, 10.866], [7.105, 5.932, 15.382], [1.121, 7.668, 15.469], [3.284, 7.019, 8.358], [5.412, 4.876, 8.23], [7.71, 9.156, 14.688], [0.516, 1.986, 9.667], [7.158, 5.324, 11.253], [1.871, 3.975, 6.913], [4.458, 5.033, 10.984], [6.883, 3.196, 5.949], [7.908, 2.612, 13.633], [2.355, 0.782, 14.719], [3.531, 8.483, 6.222], [7.354, 1.19, 12.992], [0.426, 2.668, 5.189], [0.898, 6.046, 15.462], [5.512, 3.273, 8.344], [0.095, 1.511, 8.176], [9.74, 6.374, 10.719], [9.747, 0.463, 12.207], [4.191, 5.067, 14.249], [1.246, 3.114, 12.06], [6.562, 4.777, 5.819], [7.93, 9.205, 12.94], [6.506, 3.287, 14.108], [8.788, 9.982, 9.286], [9.449, 0.382, 8.078], [4.343, 6.039, 6.144], [8.344, 2.953, 5.341], [8.175, 0.152, 12.11], [5.562, 2.867, 9.918], [6.229, 8.626, 14.905], [0.892, 5.282, 7.014], [4.426, 1.811, 6.102], [4.299, 2.592, 7.525], [5.72, 2.302, 5.254], [7.359, 1.838, 23.381], [0.594, 2.738, 19.73], [2.106, 0.694, 23.801], [0.633, 8.404, 19.585], [3.858, 1.845, 23.381], [1.869, 5.497, 16.59], [8.884, 0.024, 18.454], [2.103, 5.948, 23.809], [0.355, 3.098, 21.802], [9.106, 8.388, 23.75], [7.238, 9.398, 18.182], [4.182, 9.24, 17.825], [3.868, 3.13, 19.696], [5.61, 0.694, 23.804], [3.625, 7.798, 14.36], [9.363, 1.613, 19.653], [1.045, 5.338, 13.998], [7.29, 2.866, 19.656], [9.111, 9.246, 20.062], [0.353, 5.623, 21.994], [3.853, 7.098, 23.378], [3.129, 8.266, 16.333], [9.106, 9.756, 22.272], [5.649, 5.532, 17.899], [6.977, 8.11, 19.686], [3.787, 4.772, 18.488], [9.148, 5.248, 18.33], [5.418, 4.007, 16.479], [9.103, 5.946, 23.811], [0.355, 1.841, 23.382], [5.607, 9.759, 22.276], [5.515, 9.476, 20.175], [5.605, 5.95, 23.808], [2.195, 7.734, 18.056], [5.26, 7.001, 19.407], [2.019, 4.255, 20.233], [7.358, 0.373, 21.983], [5.605, 3.136, 23.756], [9.107, 3.133, 23.764], [2.105, 9.762, 22.272], [2.102, 8.389, 23.744], [0.355, 8.349, 21.791], [7.356, 7.095, 23.381], [0.355, 0.376, 21.986], [9.105, 4.505, 22.289], [7.365, 3.096, 21.802], [5.602, 8.39, 23.75], [8.634, 2.586, 15.135], [3.856, 8.35, 21.792], [10.42, 6.633, 18.893], [1.892, 5.648, 18.627], [2.123, 9.627, 20.158], [5.413, 1.851, 19.333], [4.599, 3.125, 14.753], [2.86, 2.28, 15.133], [7.36, 8.345, 21.794], [3.855, 5.622, 21.995], [8.901, 6.096, 13.403], [3.859, 0.376, 21.988], [5.606, 4.51, 22.286], [2.108, 3.136, 23.756], [2.313, 1.922, 19.269], [0.345, 4.062, 18.262], [8.826, 7.979, 15.088], [0.354, 7.097, 23.378], [7.489, 4.038, 17.9], [3.694, 8.337, 19.633], [9.104, 0.689, 23.802], [5.526, 1.474, 16.017], [7.358, 5.622, 21.995], [2.103, 4.509, 22.285], [3.858, 3.098, 21.799], [0.767, 0.692, 14.493], [2.179, 6.965, 20.222], [5.562, 0.294, 17.823], [10.185, 4.718, 12.271], [7.543, 1.524, 17.931], [8.109, 7.166, 11.735], [5.802, 4.247, 20.074], [8.914, 4.292, 20.102], [7.067, 2.734, 16.311], [3.036, 8.961, 12.663], [9.749, 5.74, 15.978], [0.076, 9.592, 15.576], [0.922, 8.835, 12.459], [4.775, 6.804, 16.606], [5.346, 6.75, 14.592], [0.012, 9.627, 17.818], [3.647, 8.299, 10.769], [8.421, 10.315, 15.536], [7.558, 6.539, 18.483], [2.701, 4.747, 12.707], [8.817, 3.275, 12.543]]}, "structure_after_r2SCAN": {"cell_angstrom": [10.5, 10.5, 29.0], "elements": "O O O O O Si Si O Si Si Si Si O O O O O O Si O O O Si O Si Si O Si Si O O O O O O Si O O O O Si O O O O Si Si Si O O O Si Si Si O O O O O O O Si O O O Si O O Si Si O O Hf Hf O Hf Hf O Hf O O O O O Hf O O O O Hf O O Hf Hf Hf Hf Hf O Hf O O Hf Hf O O O O O O O O Hf O O Hf O Hf O O O O O Hf O O Hf O O O O O Hf O O O O Hf O Hf O O O Hf O O O Lu Lu O Lu O O Sn Lu O Lu O O Sn O O O O Lu O", "tags": "111000101010110100111100010011000101110011101011010100111101110001110000212121122211121111122121111122212111222222222221211111122122211121121222111111111111111111111", "positions_angstrom": [[7.678, 0.096, 10.376], [1.264, 7.9, 9.637], [5.818, 6.777, 12.41], [3.056, 2.138, 5.311], [9.836, 2.84, 7.604], [6.588, 8.017, 8.56], [8.457, 6.268, 14.754], [6.633, 6.939, 7.356], [2.831, 8.241, 9.381], [5.746, 5.693, 6.868], [4.34, 3.247, 10.867], [9.728, 3.36, 6.049], [9.894, 9.421, 10.272], [3.003, 2.588, 10.189], [7.892, 8.933, 8.406], [1.549, 5.61, 11.003], [4.562, 0.267, 6.478], [6.863, 2.815, 7.544], [5.792, 5.93, 10.993], [3.316, 0.522, 13.385], [4.128, 2.988, 12.423], [6.292, 7.325, 10.012], [1.737, 2.535, 6.144], [1.404, 1.349, 7.221], [3.181, 6.99, 6.724], [0.678, 6.43, 9.934], [0.522, 5.616, 8.553], [4.098, 9.515, 7.345], [0.21, 10.055, 11.581], [2.31, 9.926, 15.466], [2.936, 9.624, 8.496], [5.341, 8.984, 8.234], [10.031, 4.957, 6.174], [1.573, 0.416, 11.229], [1.696, 6.51, 6.323], [1.598, 2.038, 10.834], [7.003, 5.871, 15.288], [1.02, 7.566, 15.139], [3.284, 7.019, 8.358], [5.412, 4.876, 8.23], [7.585, 9.097, 14.51], [0.462, 1.96, 9.673], [7.208, 5.245, 10.947], [1.871, 3.975, 6.913], [4.44, 4.97, 10.872], [6.883, 3.196, 5.949], [7.767, 2.647, 13.316], [2.266, 0.868, 14.577], [3.531, 8.483, 6.222], [7.102, 1.215, 12.798], [0.426, 2.668, 5.189], [0.785, 5.966, 15.19], [5.512, 3.273, 8.344], [0.095, 1.511, 8.176], [9.723, 6.427, 10.648], [9.558, 0.511, 12.186], [4.12, 4.982, 14.1], [1.224, 3.092, 11.985], [6.562, 4.777, 5.819], [7.767, 9.227, 12.774], [6.436, 3.404, 13.855], [8.746, 10.006, 9.26], [9.449, 0.382, 8.078], [4.343, 6.039, 6.144], [8.344, 2.953, 5.341], [7.99, 0.189, 11.982], [5.543, 2.802, 9.892], [6.115, 8.557, 14.737], [0.892, 5.282, 7.014], [4.426, 1.811, 6.102], [4.299, 2.592, 7.525], [5.72, 2.302, 5.254], [7.269, 1.764, 22.926], [0.49, 2.637, 19.269], [2.016, 0.62, 23.345], [0.529, 8.358, 19.119], [3.768, 1.77, 22.926], [1.836, 5.443, 16.246], [8.792, -0.102, 17.855], [2.013, 5.874, 23.353], [0.266, 3.024, 21.347], [9.016, 8.314, 23.295], [7.116, 9.292, 17.702], [4.052, 9.181, 17.401], [3.763, 3.038, 19.242], [5.521, 0.62, 23.349], [3.561, 7.708, 14.009], [9.315, 1.48, 19.101], [0.877, 5.236, 13.752], [7.224, 2.755, 19.226], [9.002, 9.183, 19.558], [0.264, 5.549, 21.539], [3.764, 7.024, 22.923], [3.015, 8.129, 15.994], [9.017, 9.681, 21.817], [5.604, 5.433, 17.596], [6.908, 8.067, 19.25], [3.698, 4.734, 18.143], [9.092, 5.172, 17.957], [5.309, 3.846, 16.269], [9.014, 5.872, 23.356], [0.265, 1.767, 22.926], [5.518, 9.685, 21.82], [5.428, 9.437, 19.721], [5.516, 5.876, 23.353], [2.079, 7.659, 17.697], [5.189, 6.95, 19.032], [1.924, 4.146, 19.81], [7.269, 0.299, 21.528], [5.516, 3.062, 23.3], [9.017, 3.058, 23.309], [2.015, 9.688, 21.817], [2.013, 8.315, 23.289], [0.265, 8.275, 21.336], [7.267, 7.021, 22.925], [0.265, 0.302, 21.531], [9.016, 4.431, 21.834], [7.276, 3.022, 21.347], [5.512, 8.316, 23.295], [8.566, 2.556, 14.769], [3.767, 8.276, 21.337], [10.345, 6.547, 18.555], [1.81, 5.567, 18.275], [2.03, 9.559, 19.72], [5.327, 1.778, 18.931], [4.493, 2.974, 14.534], [2.775, 2.266, 15.224], [7.271, 8.271, 21.339], [3.765, 5.548, 21.54], [8.73, 5.889, 13.222], [3.77, 0.302, 21.533], [5.516, 4.436, 21.831], [2.018, 3.061, 23.301], [2.222, 1.844, 18.807], [0.277, 3.997, 17.84], [8.7, 7.885, 14.755], [0.264, 7.023, 22.923], [7.47, 3.952, 17.509], [3.605, 8.259, 19.218], [9.015, 0.615, 23.347], [5.501, 1.372, 15.572], [7.268, 5.548, 21.539], [2.013, 4.434, 21.83], [3.768, 3.024, 21.344], [0.692, 0.859, 14.305], [2.118, 6.888, 19.84], [5.464, 0.205, 17.43], [10.072, 4.608, 12.036], [7.418, 1.435, 17.515], [8.055, 7.152, 11.627], [5.75, 4.185, 19.602], [8.87, 4.149, 19.692], [6.999, 2.686, 15.945], [2.922, 9.141, 12.582], [9.657, 5.685, 15.745], [0.05, 9.514, 15.033], [0.717, 8.949, 12.629], [4.638, 6.718, 16.33], [5.265, 6.642, 14.381], [-0.051, 9.482, 17.323], [3.59, 8.332, 10.77], [8.369, 10.219, 15.367], [7.5, 6.444, 18.169], [2.633, 4.775, 12.59], [8.673, 3.16, 12.145]]}, "run_times": ["melt and quench of 2 cells with the learned potential PET-MAD, 64 runs (165 atoms): 3,863 to 7,156 s each on 4 vCPUs (AMD EPYC).", "r²SCAN relaxation, 128 runs (165 atoms): 141 to 1,082 s each on 16 vCPUs (AMD EPYC, Intel Xeon).", "HSE06 single point, 4 runs (165 atoms): 471 to 678 s each on 16 vCPUs (AMD EPYC)."]}